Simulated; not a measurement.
{"formula": "CuGaAlO4", "space_group": "P4_122", "property": "band gap and magnetic moments under pressure", "method": {"name": "r²SCAN, from cells of slightly less and more volume with the shape and atoms relaxed, at 0 K", "program": "dft", "known_error": "In our tests of r²SCAN on nine mostly stiff crystals without moments, the gap's dE/d ln V was on average 1.0 eV from the measured one and its dE/dP 7 meV per GPa, though a soft crystal's error per GPa can be many times that, and those tests say nothing of a magnet's slopes."}, "notes": ["The remaining notes are on the crystal's structure and ground state.", "r²SCAN can choose the wrong magnetic order, or give one to a crystal that really has none."], "caution": "The crystal's structure or ground state is in some doubt; see the notes after the results.", "values": {"gap_slope_with_pressure_meV_per_GPa": -7.5, "gap_slope_with_log_volume_eV": 1.54, "least_direct_gap_slope_with_log_volume_eV": 1.43, "log_moment_slope_with_log_volume": 0.08, "hydrostatic_bulk_modulus_GPa": 204}, "structure": {"cell": {"a": 5.679, "c": 8.469}, "sites": [["Cu", "4a", 0, 0.2426, 0], ["Ga", "4c", 0.256, 0.256, 0.375], ["Al", "4b", 0.5, 0.2455, 0], ["O", "8d", 0.0217, 0.2653, 0.7357], ["O", "8d", 0.2646, 0.4823, 0.985]], "relaxed_in": "r²SCAN", "starting_structure": "a calculated one from the Open Quantum Materials Database"}, "ground_state": {"method": "r²SCAN", "program": "dft", "energy_above_hull_meV_per_atom": 30, "band_gap_eV": 1.08, "magnetic_order": "antiferromagnetic"}, "notes_on_the_results": {"notes": ["With 2% less and more volume (steps of 0.02 in ln V), and the shape and atoms relaxed, in the same magnetic order, the pressure changes by +4.28 and −3.89 GPa, which is a bulk modulus of 204 GPa. Each 1% of volume changes a by 0.24% and c by 0.51%.", "The r²SCAN gap changes by −31 meV when squeezed and by +31 meV when stretched, so dE/d ln V is 1.54 eV and dE/dP is −7.5 meV per GPa.", "The least direct gap changes by −29 meV when squeezed and by +28 meV when stretched, so its dE/d ln V is 1.43 eV and its dE/dP is −7.0 meV per GPa.", "The integral of the spin density's size, which is 0.15 μB per atom, changes by −0.17% when squeezed and by +0.17% when stretched, so d ln m/d ln V is 0.08.", "The remaining notes are on the crystal's structure and ground state.", "Without a U, the gap in r²SCAN of a compound with moments on an open d shell can be several times too narrow."]}, "run_times": {"this_property": ["r²SCAN relaxation in a fixed cell, 5 runs (56 atoms, 5×5×5 k-mesh, spin-polarised): from 62 s (2 steps) to 1.7 min (4 steps) on 16 vCPUs (AMD EPYC), summing to 6.4 min.", "r²SCAN single point with band energies, 3 runs (56 atoms, 5×5×5 k-mesh, bands at 26 k-points, spin-polarised): 61 to 75 s each on 16 vCPUs (AMD EPYC), summing to 3.5 min.", "Together these used 2.6 vCPU-hours."]}}